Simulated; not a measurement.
{"formula": "Ta3Nb2Au2", "space_group": "P-1", "property": "orbital make-up of the electronic states", "method": {"name": "r²SCAN, with Löwdin's projections of the states", "program": "our DFT code", "known_error": "In our tests on 61 crystals, our DFT code and VASP agreed within 0.05 eV on a centre and 1 point on a share nine times in ten, but another choice of orbitals often changes a share by 10 to 60% of itself, and typically moves a centre by 0.1 eV, or by 0.3 for an early metal's d and 0.7 for a metal's p."}, "notes": ["Our DFT code projects the states on free atoms' orbitals, made orthogonal by Löwdin's method, and our own script averages over energy, so counts and shares are approximate.", "A shell's centre is the mean energy of the middle 80% of its filled states, over all its element's atoms, and its marks are the means around their 10% and 90% points. Its count includes its share of the bonds, so a formally empty shell has one too.", "Energies are from the Fermi level, and states are counted down to −12 eV, or −17 for Ta 5d and Nb 4d. A shell may have gaps between its marks, so its centre is a mean and needn't be a level. Weight in a distant band can pull a mark far out, and the centre too.", "Densities of states are of both spins, and are converged to about 5%, except beside narrow peaks and in dips. Those at the Fermi level are averaged over about 0.1 eV, so beside a steep edge they take in its tail.", "The rest of the states lies in shells that aren't named, such as most elements' outer s, or in no orbital, as between the atoms. Most metals' empty p shells aren't projected on, so their neighbours' counts and shares take in part of that weight.", "These states are calculated without spin–orbit coupling, which would split Au 5d and Ta 5d."], "values": {"filled_shells": {"Ta 5d": {"electrons_per_atom": 4.1, "centre_eV": -2.0, "lower_mark_eV": -5.1, "upper_mark_eV": -0.4}, "Nb 4d": {"electrons_per_atom": 4.3, "centre_eV": -1.93, "lower_mark_eV": -4.7, "upper_mark_eV": -0.5}, "Au 5d": {"electrons_per_atom": 9.5, "centre_eV": -5.32, "lower_mark_eV": -6.5, "upper_mark_eV": -3.2}}, "states_at_the_fermi_level_per_eV_per_atom": 0.75, "mean_states_per_eV_per_atom_in_ranges_from_the_fermi_level": {"−1.5 to 0 eV": 1.02, "−0.3 to 0 eV": 0.78, "0 to 0.3 eV": 0.69, "0 to 1.5 eV": 0.6}, "shares_at_the_fermi_level_percent": {"Ta 5d": 48, "Nb 4d": 28, "Au 5d": 7, "the rest": 17}, "states_at_the_fermi_level_per_eV_per_atom_of_its_element": {"Ta 5d": 0.85, "Nb 4d": 0.74, "Au 5d": 0.18}}, "structure": {"cell": {"a": 2.786, "b": 7.127, "c": 7.262, "alpha": 118.64, "beta": 93.51, "gamma": 98.9}, "sites": [["Ta", "1a", 0, 0, 0], ["Ta", "2i", 0.2691, 0.7284, 0.149], ["Nb", "2i", 0.1439, 0.8528, 0.5739], ["Au", "2i", 0.4709, 0.5684, 0.7231]], "relaxed_in": "r²SCAN", "starting_structure": "a calculated one from the Alexandria database"}, "ground_state": {"method": "r²SCAN", "program": "our DFT code", "energy_above_hull_meV_per_atom": 96, "magnetic_order": "none"}, "notes_on_the_results": {"notes": ["Within 1.5 eV of the Fermi level the density of states, per eV and atom and averaged over about 0.1 eV, is highest (1.18) at −1.45 eV. Within 1.5 eV of the Fermi level it is lowest (0.47) at +1.15 eV."]}, "run_times": {"this_property": ["Our DFT code, r²SCAN single point with density of states (7 atoms, 468 k-points, 2,904-point k-mesh for the density of states): 1.7 min on 16 vCPUs (Intel Xeon)."]}}